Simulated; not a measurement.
{"formula": "Sr2YCu2CoO7", "space_group": "Ima2", "property": "band gap and magnetic moments under pressure", "method": {"name": "r²SCAN+U (U = 2.3 eV on Co), from cells of slightly less and more volume with the shape and atoms relaxed, at 0 K", "program": "dft", "known_error": "In our tests of r²SCAN on nine mostly stiff crystals without moments, the gap's dE/d ln V was on average 1.0 eV from the measured one and its dE/dP 7 meV per GPa, though a soft crystal's error per GPa can be many times that, and those tests say nothing of a magnet's slopes."}, "notes": ["The remaining notes are on the crystal's structure and ground state.", "r²SCAN binds monovalent Cu in oxides too weakly against divalent Cu and the metal, by about 0.1 eV for each Cu atom in our test against measurement. So it makes Cu₂O unstable against CuO and Cu, though the real one is stable.", "r²SCAN+U can choose the wrong magnetic order, or give one to a crystal that really has none."], "caution": "Some of these results are doubtful; see the notes after them.", "values": {"gap_slope_with_pressure_meV_per_GPa": 0.6, "gap_slope_with_log_volume_eV": -0.08, "least_direct_gap_slope_with_log_volume_eV": -1.98, "log_moment_slope_with_log_volume": 0.1, "hydrostatic_bulk_modulus_GPa": 126}, "structure": {"cell": {"a": 22.829, "b": 5.439, "c": 5.384}, "sites": [["Sr", "8c", 0.1514, 0.0094, 0], ["Y", "4a", 0, 0, 0.0011], ["Cu", "8c", 0.0716, 0.5001, 0.0016], ["Co", "4b", 0.25, 0.5609, 0.9625], ["O", "4b", 0.25, 0.6146, 0.6078], ["O", "8c", 0.062, 0.2466, 0.2484], ["O", "8c", 0.0647, 0.7475, 0.2543], ["O", "8c", 0.1745, 0.0335, 0.516]], "relaxed_in": "r²SCAN+U (U = 2.3 eV on Co)", "starting_structure": "a calculated one from the Materials Project"}, "ground_state": {"method": "r²SCAN+U", "program": "dft", "energy_above_hull_meV_per_atom": 9, "band_gap_eV": 0.5, "magnetic_order": "antiferromagnetic"}, "notes_on_the_results": {"notes": ["With 2% less and more volume (steps of 0.02 in ln V), and the shape and atoms relaxed, in the same magnetic order, the pressure changes by +2.67 and −2.38 GPa, which is a bulk modulus of 126 GPa. Each 1% of volume changes a by 0.46%, b by 0.28% and c by 0.26%.", "The r²SCAN+U gap changes by +3 meV when squeezed and by 0 meV when stretched, so dE/d ln V is −0.08 eV and dE/dP is 0.6 meV per GPa. The two sides differ, so that slope is rough.", "The least direct gap changes by +39 meV when squeezed and by −40 meV when stretched, so its dE/d ln V is −1.98 eV and its dE/dP is 15.7 meV per GPa.", "The integral of the spin density's size, which is 0.40 μB per atom, changes by −0.21% when squeezed and by +0.20% when stretched, so d ln m/d ln V is 0.10.", "A slope of under 1 eV in the volume is within the method's error, so even its sign is unsure.", "The remaining notes are on the crystal's structure and ground state.", "The crystal has moments on Cu, which has no U, and in our tests on such compounds the gap in r²SCAN+U was typically a third of HSE06's."]}, "run_times": {"this_property": ["r²SCAN+U relaxation in a fixed cell, 6 runs (26 atoms, 147 k-points, spin-polarised): from 1.7 min (2 steps) to 4.4 min (5 steps) on 16 vCPUs (AMD EPYC), summing to 21 min.", "r²SCAN+U single point with band energies, 3 runs (26 atoms, 147 k-points, bands at 44 k-points, spin-polarised): 85 to 92 s each on 16 vCPUs (AMD EPYC), summing to 4.5 min.", "Together these used 6.8 vCPU-hours."]}}